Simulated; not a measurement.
{"formula": "BeO", "space_group": "P4_2/mnm", "property": "elastic stiffness", "method": {"name": "r²SCAN, from the stresses under strains of about 1% with the atoms relaxed, at 0 K", "program": "dft", "known_error": "In our tests of r²SCAN on semiconductors and insulators without moments, the bulk modulus was typically 6% from the measured one (167 crystals), and the shear modulus 4%, mostly too high (57)."}, "notes": ["The constants are the independent ones, in Voigt's notation, with x along a and y in the plane of a and b.", "The first three moduli are a polycrystal's, as Hill's means of Reuss's and Voigt's bounds, and they give the sound speeds and the Debye temperature. The hydrostatic bulk modulus is a single crystal's, in the limit of zero pressure. The minimum conductivity is Cahill's estimate of what vibrations alone would carry in the same solid fully disordered, at high temperature, and isn't the crystal's.", "An elastically stable crystal can still have unstable vibrations.", "The remaining notes are on the crystal's structure and ground state.", "A real form can lie above another if it is made at high pressure or temperature. DFT can also misrank two forms, as r²SCAN puts rutile above anatase, and hcp Co above bcc.", "The gap in r²SCAN is typically 20 to 30% too narrow, by our tests."], "caution": "The crystal's structure or ground state is in some doubt; see the notes after the results.", "values": {"bulk_modulus_GPa": 213, "shear_modulus_GPa": 140, "young_modulus_GPa": 344, "poisson_ratio": 0.23, "elastically_stable": true, "elastic_constants_GPa": {"C11": 351, "C12": 139, "C13": 115, "C33": 488, "C44": 140, "C66": 154}, "density_g_per_cm3": 2.92, "hydrostatic_bulk_modulus_GPa": 211, "bulk_modulus_bounds_GPa": [211, 214], "shear_modulus_bounds_GPa": [138, 142], "universal_anisotropy_index": 0.14, "bulk_over_shear_modulus": 1.52, "young_moduli_along_x_y_z_GPa": [286, 286, 435], "linear_compressibilities_along_x_y_z_per_TPa": [1.76, 1.76, 1.22], "longitudinal_sound_speed_km_per_s": 11.7, "transverse_sound_speed_km_per_s": 6.92, "mean_sound_speed_km_per_s": 7.67, "debye_temperature_K": 1187, "minimum_lattice_thermal_conductivity_W_per_m_K": 3.8}, "measured": ["Measured on BeO (P63mc): Debye temperature 1173 K (approximate).", "Measured on BeO (P63mc): Debye temperature 1173 K.", "Measured on BeO (hexagonal, P63mc): Poisson's ratio 0.26 (ceramic, 99.5% pure).", "Measured on BeO (P63mc): Poisson's ratio 0.26 (ceramic, 99.5% BeO).", "Measured on BeO (P63mc): Young's modulus 310 GPa (ceramic).", "Measured on BeO (P63mc): Young's modulus 345 GPa (ceramic, 99.5% pure).", "Measured on BeO (bromellite, P63mc): bulk modulus 210 GPa.", "Measured on BeO (P63mc): bulk modulus 212 GPa.", "Measured: density 2.69 g/cm³ (rutile, high-temperature form, above about 2050 C).", "Measured: density 2.69 g/cm³ (β, tetragonal, theoretical density, high-temperature phase).", "Measured on BeO (bromellite, P63mc): longitudinal speed of sound 12.05 km/s (polycrystal, 298 K, ultrasonic interferometry).", "Measured on BeO (P63mc): shear modulus 165 GPa (polycrystal, 293 K).", "Measured on BeO (P63mc): shear modulus 143 GPa (density 2.84 g/cm3, not fully dense).", "Measured on BeO (P63mc): shear modulus 143 GPa (ceramic, not fully dense, 2.84 g/cm3, ultrasonic velocity).", "Measured on BeO (P63mc): transverse speed of sound 7.3 km/s.", "Measured on BeO (bromellite, P63mc): transverse speed of sound 7.345 km/s (polycrystal, 298 K, ultrasonic interferometry).", "Measured on BeO (wurtzite, P63mc): transverse speed of sound 7.411 km/s (298 K, Hill average from single-crystal constants, ultrasonic pulse)."], "structure": {"cell": {"a": 4.604, "c": 2.683}, "sites": [["Be", "4f", 0.1733, 0.1733, 0], ["O", "4g", 0.1888, 0.8112, 0]], "relaxed_in": "r²SCAN", "starting_structure": "a calculated one from the Materials Project"}, "ground_state": {"method": "r²SCAN", "program": "dft", "energy_above_hull_meV_per_atom": 15, "magnetic_order": "none"}, "notes_on_the_results": {"notes": ["The remaining notes are on the crystal's structure and ground state.", "The crystal lies 15 meV per atom above another structure of this formula, a measured one (COD 9008861) in space group P6_3mc."]}, "run_times": {"this_property": ["r²SCAN relaxation in a fixed cell for the elastic constants, 4 runs (8 atoms, 300 k-points): from 10 s to 14 s (both of those: 4 steps) on 4 vCPUs, summing to 50 s."]}}